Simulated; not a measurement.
{"material": "Pnma Co₂Si(001) on Pm-3m PrHg(111)", "family": "joints between two conductors", "design": {"substrate": "PrHg", "film": "Co2Si", "fit": 1}, "method": "One abrupt interface between two stoichiometric slabs in vacuum, at 0 K, with the film strained to the substrate. Indices are on the axes of each space group's standard setting. Each crystal was relaxed beforehand in r²SCAN+rVV10 in VASP. The learned potential PET-MAD ranked its faces and endings, and with D3 chose the arrangement, and but for magnetic metals and some other magnets set the film's thinning and inner displacements and each slab's far face, which DFT holds as they are. r²SCAN+rVV10 in our DFT code (PAW, 480 eV, dipole correction) relaxed up to 6 Å on each side of the interface, and the same atoms of each slab alone, for up to three pairs of endings. The values are those of the pair with the highest work of separation less the cost of its two cuts, which is the potential's less what the bare slabs gain in DFT.", "check_against_measurements": {"summary": "The works were compared with published values for 30 pairs. The 6 pairs of solid elements, whose values rest on estimated surface energies, were 0.27 J/m² off (root mean square), but the 24 of a metal on a carbide, nitride or boride, mostly measured as liquid drops and then raised by 28% (the median by which the solid metals' calculated surface energies exceed their liquids' measured surface tensions), were 1.3 J/m² too high on average, and their differences hardly beat predicting none (1.15 against 1.26 J/m²). The work functions of 41 faces, nearly all of elements, were 0.31 eV off, and 0.11 eV too low on average. Works between other compounds, and the distance, are unchecked. About a fifth of the library was added after this comparison: most of its magnets, ordered alloys and semimetals, every crystal of over 24 atoms, and those with Pr, Nd or a noble gas.", "properties": {"work of separation": {"bar": "missed, with an error in a change of 1.18 J/m², against a bar of 0.45 and 1.44 for predicting no change", "least_change_taken_as_resolved": "1.45 J/m²"}, "contact potential": {"bar": "missed, with an error in a change of 0.41 eV, against a bar of 0.30 and 0.82 for predicting no change", "least_change_taken_as_resolved": "0.45 eV"}}}, "warnings": ["Co₂Si is taken to have no magnetic order, and so has no spin here, whether or not r²SCAN would give it a moment.", "The 4f electrons of Pr are held in the core, as for a trivalent atom, by pslibrary's PAW files with an added f projector that was set by agreement with VASP.", "Nothing tests how far the two crystals would react in time, or whether this interface could be grown. Other faces, endings or oxygen contents can give very different values."], "caution": "Some of these results are doubtful; see the notes after them.", "substrate": {"formula": "PrHg", "space_group": "Pm-3m", "lattice_lengths_A": [3.825, 3.825, 3.825], "face": "(111)", "cells_in_the_ending": 1, "outer_planes_before_relaxing": "Hg, Pr at 1.1 Å, Hg at 2.2 Å", "on_the_relaxed_bare_face": "each element's outermost atom lies at a depth of 0.0 Å for Hg and 0.8 Å for Pr", "bare_work_function_eV": 3.66}, "film": {"formula": "Co2Si", "space_group": "Pnma", "lattice_lengths_A": [4.798, 3.659, 6.982], "face": "(001)", "cells_in_the_ending": 1, "outer_planes_before_relaxing": "CoSi, Co at 1.1 Å, Co at 1.5 Å, CoSi at 2.4 Å", "on_the_relaxed_bare_face": "each element's outermost atom lies at a depth of 0.0 Å for Co and 0.2 Å for Si", "note": "The lattice lengths are the unstrained crystal's, and the bare levels the strained film's.", "bare_work_function_eV": 4.75}, "fit": "6 cells of Co₂Si(001) on 4 of PrHg(111), with [100] along [1-21], in 101.4 Å² and 192 atoms; the film is strained by −1.5% and −2.4% in the plane and +1.6% along its normal", "values": {"work_of_separation_J_per_m2": 2.64, "shortest_distance_across_A": 2.54, "contact_potential_eV": 1.08}, "standard_errors": {"work_of_separation_J_per_m2": 0.01, "contact_potential_eV": 0.51, "shortest_distance_across_A": 0.03}, "definitions": {"work_of_separation_J_per_m2": "The energy to part the interface into two relaxed slabs, with the film still strained.", "shortest_distance_across_A": "The shortest distance between an atom of the substrate and one of the film.", "contact_potential_eV": "The film's work function less the substrate's, on the bare faces that join.", "standard_errors": "Rough allowances for tied endings, a field in a slab, charge in r²SCAN's bands or a semimetal's gap on the k-mesh. They aren't statistical, and leave out the method's own error."}, "search": ["the learned potential PET-MAD, with D3's dispersion, relaxed 32 placings of 2 pairs of endings, and has a work of separation of 2.89 J/m² for this one", "PrHg ends, before relaxing and in one cell of its face, in Hg, Pr at 1.1 Å, Hg at 2.2 Å", "Co₂Si ends, before relaxing and in one cell of its face, in CoSi, Co at 1.1 Å, Co at 1.5 Å, CoSi at 2.4 Å", "the potential has no spin, and was given La in place of Pr"], "other_endings": ["in the same DFT with PrHg ending in Pr, Hg at 1.1 Å, Pr at 2.2 Å, which ranks 0.01 J/m² behind: contact potential +2.10 eV and work of separation 2.61 J/m², with a bare work function of 2.64 eV for PrHg and Co–Pr nearest across (its joined cell's furthest atom, of Pr, moved 1.23 Å; less sure, for a rearranged joined cell and a slab that may have changed form)", "another pair of endings ties with the first, in this ranking or in the potential's alone, so its values could have come first"], "bonding": "shortest distance across 2.54 Å (Co–Hg, the film's atom first); contacts within 1.17 times their covalent radii and 0.7 Å of both atoms' shortest: Co–Hg 5.9 per nm² at 2.54–2.64 Å, Co–Pr 13.8 per nm² at 2.64–3.52 Å, Si–Hg 2.0 per nm² at 2.78 Å, Si–Pr 7.9 per nm² at 2.93–3.23 Å", "structure": {"cell_A": [[0.0, 9.37, 0.0], [-10.819, 0.0, 0.0], [0.0, 0.0, 40.32]], "symbols": "Pr Hg Pr Hg Pr Hg Pr Hg Pr Hg Pr Hg Pr Hg Pr Hg Pr Hg Pr Hg Pr Hg Pr Hg Pr Hg Pr Hg Pr Hg Pr Hg Pr Hg Pr Hg Pr Hg Pr Hg Pr Hg Pr Hg Pr Hg Pr Hg Co Si Co Co Si Co Co Si Co Co Si Co Co Si Co Co Si Co Co Si Co Co Si Co Co Si Co Co Si Co Co Si Co Co Si Co Co Si Co Co Si Co Co Si Co Co Si Co Co Si Co Co Si Co Co Si Co Co Si Co Co Si Co Co Si Co Co Si Co Co Si Co Co Si Co Co Si Co Co Si Co Co Si Co Co Si Co Co Si Co Co Si Co Co Si Co Co Si Co Co Si Co Co Si Co Co Si Co Co Si Co Co Si Co Co Si Co Co Si Co Co Si Co Co Si Co Co Si Co Co Si Co Co Si Co Co Si Co Co Si Co Co Si Co", "substrate_atoms": 48, "positions_from_the_learned_potential_A": [[-5.42, 9.35, 6.77], [-5.42, 3.11, 7.61], [-2.71, 1.56, 8.91], [-5.41, 9.37, 9.99], [-5.41, 3.12, 11.23], [-2.7, 1.56, 12.36], [-5.41, 0.0, 13.47], [-5.42, 3.22, 14.82], [-2.99, 1.18, 15.69], [-6.05, 0.24, 16.68], [-5.15, 3.12, 18.63], [-3.86, 9.21, 18.49], [-8.12, 4.67, 6.77], [-8.12, 7.79, 7.61], [-5.41, 6.24, 8.91], [-8.12, 4.68, 9.99], [-8.12, 7.81, 11.23], [-5.41, 6.25, 12.36], [-8.11, 4.68, 13.47], [-8.1, 7.9, 14.82], [-5.01, 6.59, 15.86], [-7.48, 4.92, 16.68], [-8.41, 7.82, 18.63], [-5.1, 6.45, 18.95], [-0.01, 9.35, 6.77], [-0.01, 3.11, 7.61], [-8.12, 1.56, 8.91], [-0.0, 9.37, 9.99], [-0.0, 3.12, 11.23], [-8.11, 1.56, 12.36], [-0.0, 0.0, 13.47], [-0.41, 2.9, 14.67], [-8.53, 1.91, 15.86], [-0.1, 8.98, 16.65], [-1.13, 1.9, 18.86], [-8.46, 1.77, 18.96], [-2.71, 4.67, 6.77], [-2.71, 7.79, 7.61], [-0.01, 6.24, 8.91], [-2.71, 4.68, 9.99], [-2.71, 7.81, 11.23], [-0.0, 6.25, 12.36], [-2.7, 4.68, 13.47], [-2.31, 7.59, 14.67], [-10.54, 5.87, 15.69], [-2.62, 4.3, 16.65], [-1.61, 6.58, 18.85], [-9.66, 4.54, 18.5], [-4.97, 7.85, 33.55], [-4.97, 5.56, 33.4], [-6.78, 9.04, 32.59], [-6.78, 6.68, 32.25], [-4.97, 7.76, 31.34], [-4.97, 5.37, 31.06], [-6.78, 8.45, 30.21], [-6.78, 6.01, 29.91], [-4.97, 7.09, 29.08], [-4.97, 4.75, 28.67], [-6.77, 8.33, 27.89], [-6.77, 6.09, 27.58], [-4.97, 7.71, 26.67], [-4.97, 5.47, 26.37], [-6.78, 9.05, 25.59], [-6.78, 6.71, 25.17], [-4.97, 7.78, 24.35], [-4.98, 5.36, 24.04], [-6.78, 8.43, 23.2], [-6.79, 6.03, 22.89], [-4.98, 7.08, 22.01], [-5.01, 4.75, 21.57], [-6.69, 8.24, 20.94], [-6.97, 5.95, 20.6], [-4.97, 3.16, 33.55], [-4.97, 0.88, 33.4], [-6.78, 4.36, 32.59], [-6.78, 1.99, 32.25], [-4.97, 3.07, 31.34], [-4.97, 0.68, 31.06], [-6.78, 3.76, 30.21], [-6.78, 1.33, 29.91], [-4.97, 2.41, 29.08], [-4.97, 0.07, 28.67], [-6.77, 3.65, 27.89], [-6.77, 1.41, 27.58], [-4.97, 3.03, 26.67], [-4.97, 0.78, 26.37], [-6.77, 4.36, 25.59], [-6.77, 2.02, 25.17], [-4.96, 3.11, 24.35], [-4.97, 0.67, 24.07], [-6.77, 3.75, 23.2], [-6.77, 1.35, 22.89], [-4.97, 2.45, 22.01], [-4.94, 0.07, 21.72], [-6.86, 3.56, 20.94], [-6.59, 1.27, 20.6], [-8.58, 7.85, 33.55], [-8.58, 5.56, 33.4], [-10.38, 9.04, 32.59], [-10.38, 6.68, 32.25], [-8.58, 7.76, 31.34], [-8.58, 5.37, 31.06], [-10.38, 8.45, 30.21], [-10.38, 6.01, 29.91], [-8.58, 7.09, 29.08], [-8.58, 4.75, 28.67], [-10.38, 8.33, 27.89], [-10.38, 6.09, 27.58], [-8.58, 7.71, 26.67], [-8.58, 5.47, 26.37], [-10.38, 9.05, 25.58], [-10.38, 6.71, 25.17], [-8.59, 7.8, 24.35], [-8.58, 5.36, 24.06], [-10.39, 8.45, 23.15], [-10.38, 6.04, 22.89], [-8.58, 7.13, 22.01], [-8.61, 4.75, 21.72], [-10.43, 8.28, 20.86], [-10.26, 6.03, 20.57], [-8.58, 3.16, 33.55], [-8.58, 0.88, 33.4], [-10.38, 4.36, 32.59], [-10.38, 1.99, 32.25], [-8.58, 3.07, 31.34], [-8.58, 0.68, 31.06], [-10.38, 3.76, 30.21], [-10.38, 1.33, 29.91], [-8.58, 2.41, 29.08], [-8.58, 0.07, 28.67], [-10.38, 3.65, 27.89], [-10.38, 1.41, 27.58], [-8.58, 3.03, 26.67], [-8.58, 0.78, 26.37], [-10.38, 4.36, 25.59], [-10.39, 2.03, 25.17], [-8.58, 3.1, 24.35], [-8.57, 0.67, 24.04], [-10.39, 3.74, 23.2], [-10.39, 1.35, 22.94], [-8.58, 2.4, 22.01], [-8.54, 0.06, 21.58], [-10.36, 3.57, 20.94], [-10.38, 1.27, 20.65], [-1.37, 7.85, 33.55], [-1.37, 5.56, 33.4], [-3.17, 9.04, 32.59], [-3.17, 6.68, 32.25], [-1.37, 7.76, 31.34], [-1.37, 5.37, 31.06], [-3.17, 8.45, 30.21], [-3.17, 6.01, 29.91], [-1.37, 7.09, 29.08], [-1.37, 4.75, 28.67], [-3.17, 8.33, 27.89], [-3.17, 6.09, 27.58], [-1.37, 7.71, 26.67], [-1.37, 5.47, 26.37], [-3.17, 9.05, 25.59], [-3.16, 6.71, 25.17], [-1.35, 7.79, 24.35], [-1.36, 5.36, 24.05], [-3.16, 8.43, 23.2], [-3.16, 6.04, 22.94], [-1.36, 7.1, 21.98], [-1.32, 4.77, 21.61], [-3.19, 8.26, 20.94], [-3.17, 5.96, 20.65], [-1.37, 3.16, 33.55], [-1.37, 0.88, 33.4], [-3.17, 4.36, 32.59], [-3.17, 1.99, 32.25], [-1.37, 3.07, 31.34], [-1.37, 0.68, 31.06], [-3.17, 3.76, 30.21], [-3.17, 1.33, 29.91], [-1.37, 2.41, 29.08], [-1.37, 0.07, 28.67], [-3.17, 3.65, 27.89], [-3.17, 1.41, 27.58], [-1.37, 3.03, 26.67], [-1.37, 0.78, 26.37], [-3.17, 4.37, 25.58], [-3.17, 2.02, 25.17], [-1.38, 3.11, 24.35], [-1.38, 0.67, 24.05], [-3.17, 3.77, 23.15], [-3.17, 1.35, 22.89], [-1.37, 2.42, 21.98], [-1.41, 0.08, 21.62], [-3.12, 3.6, 20.86], [-3.29, 1.35, 20.57]], "relaxed_positions_A": [[-5.42, 9.35, 6.77], [-5.42, 3.11, 7.61], [-2.71, 1.56, 8.91], [-5.41, 9.37, 9.99], [-5.41, 3.12, 11.23], [-2.7, 1.56, 12.36], [-5.41, 0.0, 13.47], [-5.4, 3.24, 14.85], [-2.88, 1.31, 15.63], [-5.97, 0.18, 16.63], [-5.13, 3.23, 18.52], [-3.8, 9.37, 18.38], [-8.12, 4.67, 6.77], [-8.12, 7.79, 7.61], [-5.41, 6.24, 8.91], [-8.12, 4.68, 9.99], [-8.12, 7.81, 11.23], [-5.41, 6.25, 12.36], [-8.11, 4.68, 13.47], [-8.13, 7.92, 14.85], [-5.13, 6.51, 15.75], [-7.56, 4.87, 16.63], [-8.41, 7.92, 18.52], [-5.09, 6.53, 18.84], [-0.01, 9.35, 6.77], [-0.01, 3.11, 7.61], [-8.12, 1.56, 8.91], [-0.0, 9.37, 9.99], [-0.0, 3.12, 11.23], [-8.11, 1.56, 12.36], [0.0, 0.0, 13.47], [-0.29, 2.99, 14.58], [-8.4, 1.82, 15.75], [-0.09, 9.17, 16.64], [-1.12, 2.22, 18.67], [-8.45, 1.85, 18.84], [-2.71, 4.67, 6.77], [-2.71, 7.79, 7.61], [-0.01, 6.24, 8.91], [-2.71, 4.68, 9.99], [-2.71, 7.81, 11.23], [0.0, 6.25, 12.36], [-2.7, 4.68, 13.47], [-2.42, 7.68, 14.57], [-10.65, 6.0, 15.64], [-2.63, 4.48, 16.64], [-1.6, 6.9, 18.67], [-9.72, 4.69, 18.38], [-4.97, 7.82, 33.52], [-4.97, 5.53, 33.36], [-6.78, 9.01, 32.56], [-6.78, 6.65, 32.22], [-4.97, 7.73, 31.31], [-4.97, 5.33, 31.03], [-6.77, 8.41, 30.18], [-6.77, 5.98, 29.87], [-4.97, 7.06, 29.05], [-4.97, 4.72, 28.64], [-6.77, 8.3, 27.86], [-6.77, 6.06, 27.55], [-4.97, 7.68, 26.64], [-4.97, 5.44, 26.34], [-6.78, 9.0, 25.54], [-6.78, 6.66, 25.11], [-4.97, 7.76, 24.31], [-4.98, 5.33, 23.99], [-6.77, 8.39, 23.15], [-6.79, 5.98, 22.78], [-4.98, 7.07, 21.92], [-5.03, 4.73, 21.53], [-6.69, 8.25, 20.86], [-7.01, 5.97, 20.46], [-4.97, 3.13, 33.52], [-4.97, 0.85, 33.36], [-6.78, 4.33, 32.56], [-6.78, 1.96, 32.22], [-4.97, 3.04, 31.31], [-4.97, 0.65, 31.03], [-6.77, 3.73, 30.18], [-6.77, 1.3, 29.87], [-4.97, 2.38, 29.05], [-4.97, 0.03, 28.64], [-6.77, 3.62, 27.86], [-6.77, 1.37, 27.55], [-4.97, 3.0, 26.64], [-4.97, 0.75, 26.34], [-6.77, 4.32, 25.54], [-6.77, 1.97, 25.11], [-4.96, 3.09, 24.3], [-4.96, 0.64, 24.02], [-6.78, 3.71, 23.15], [-6.76, 1.29, 22.77], [-4.97, 2.44, 21.95], [-4.95, 0.04, 21.69], [-6.85, 3.56, 20.86], [-6.53, 1.28, 20.46], [-8.58, 7.82, 33.52], [-8.58, 5.53, 33.36], [-10.38, 9.01, 32.56], [-10.38, 6.65, 32.22], [-8.58, 7.73, 31.31], [-8.58, 5.33, 31.03], [-10.38, 8.41, 30.18], [-10.38, 5.98, 29.87], [-8.58, 7.06, 29.05], [-8.58, 4.72, 28.64], [-10.38, 8.3, 27.86], [-10.38, 6.06, 27.55], [-8.58, 7.68, 26.64], [-8.58, 5.44, 26.34], [-10.38, 9.0, 25.53], [-10.38, 6.66, 25.11], [-8.59, 7.77, 24.3], [-8.59, 5.33, 24.02], [-10.39, 8.42, 23.09], [-10.38, 5.99, 22.78], [-8.58, 7.12, 21.95], [-8.59, 4.73, 21.69], [-10.41, 8.28, 20.79], [-10.18, 6.06, 20.47], [-8.58, 3.13, 33.52], [-8.58, 0.85, 33.36], [-10.38, 4.33, 32.56], [-10.38, 1.96, 32.22], [-8.58, 3.04, 31.31], [-8.58, 0.65, 31.03], [-10.38, 3.73, 30.18], [-10.38, 1.3, 29.87], [-8.58, 2.38, 29.05], [-8.58, 0.03, 28.64], [-10.38, 3.62, 27.86], [-10.38, 1.37, 27.55], [-8.58, 3.0, 26.64], [-8.58, 0.75, 26.34], [-10.38, 4.32, 25.54], [-10.39, 1.98, 25.12], [-8.58, 3.07, 24.31], [-8.57, 0.65, 23.99], [-10.39, 3.7, 23.14], [-10.39, 1.32, 22.83], [-8.57, 2.38, 21.92], [-8.52, 0.05, 21.53], [-10.33, 3.57, 20.85], [-10.36, 1.26, 20.57], [-1.36, 7.82, 33.52], [-1.37, 5.53, 33.36], [-3.17, 9.01, 32.56], [-3.17, 6.65, 32.22], [-1.36, 7.73, 31.31], [-1.36, 5.33, 31.03], [-3.17, 8.41, 30.18], [-3.17, 5.98, 29.87], [-1.36, 7.06, 29.05], [-1.36, 4.72, 28.64], [-3.17, 8.3, 27.86], [-3.17, 6.06, 27.55], [-1.36, 7.68, 26.64], [-1.36, 5.44, 26.34], [-3.17, 9.0, 25.54], [-3.16, 6.66, 25.12], [-1.35, 7.76, 24.3], [-1.35, 5.32, 23.99], [-3.15, 8.38, 23.14], [-3.15, 6.0, 22.83], [-1.36, 7.1, 21.87], [-1.31, 4.76, 21.54], [-3.22, 8.25, 20.85], [-3.18, 5.94, 20.56], [-1.36, 3.13, 33.52], [-1.37, 0.85, 33.36], [-3.17, 4.33, 32.56], [-3.17, 1.96, 32.22], [-1.36, 3.04, 31.31], [-1.36, 0.65, 31.03], [-3.17, 3.73, 30.18], [-3.17, 1.3, 29.87], [-1.36, 2.38, 29.05], [-1.36, 0.03, 28.64], [-3.17, 3.62, 27.86], [-3.17, 1.37, 27.55], [-1.36, 3.0, 26.64], [-1.36, 0.75, 26.34], [-3.17, 4.32, 25.53], [-3.17, 1.97, 25.11], [-1.38, 3.07, 24.3], [-1.38, 0.64, 23.99], [-3.16, 3.74, 23.09], [-3.16, 1.31, 22.78], [-1.37, 2.42, 21.87], [-1.42, 0.08, 21.54], [-3.14, 3.6, 20.79], [-3.37, 1.37, 20.47]], "largest_force_eV_per_A": 0.057}, "notes_on_the_results": {"warnings": ["The joined cell has rearranged, moving an atom of Hg in PrHg by 2.0 Å, and another search could end elsewhere.", "Co₂Si relaxed to a volume 6% under that of the measured structure from which it started."]}, "run_times": ["structure search with the learned potential PET-MAD and D3 (192 atoms): 420 s on 16 vCPUs (Intel Xeon).", "r²SCAN+rVV10 relaxation of a slab in our DFT code, 5 runs (48 to 192 atoms): 93 to 1,227 s each on 16 vCPUs (AMD EPYC).", "r²SCAN+rVV10 single point of a slab in our DFT code, 2 runs (192 atoms): 342 to 419 s each on 60 vCPUs (AMD EPYC).", "r²SCAN+rVV10 single point of a slab in our DFT code, 3 runs (48 to 144 atoms): 66 to 102 s each on 16 vCPUs (AMD EPYC)."]}